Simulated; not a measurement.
{"formula": "KCdCrF6", "space_group": "P-31c", "property": "electric field gradients and quadrupole couplings", "method": {"name": "r²SCAN+U (U = 1 eV on Cr)", "program": "dft", "known_error": "In our tests on 74 crystals, none a known magnet or with a U, 83 quadrupole couplings lay typically 10% from the measured ones, but small ones can be far off, and in four salts with nearly degenerate d orbitals Fe's Mössbauer splittings were mostly 1.6 to 3 times too large."}, "notes": ["The gradients are for atoms at rest. Vzz is the tensor's principal value of largest size. A coupling is the size of eQVzz/h, for the isotope's tabulated quadrupole moment Q (Stone, IAEA, INDC(NDS)-0833, 2021).", "The gradients are those of the magnetic state, whose order, uneven filling of the orbitals or slight distortion can give a site a gradient or an asymmetry that the structure's symmetry forbids. Where it makes a site's atoms differ, the largest is given. An NQR line leaves out the hyperfine field of that order, which would split it.", "The remaining notes are on the crystal's structure and ground state.", "In our tests on five chlorides and bromides, the gap in r²SCAN with a U was up to 1.5 eV too narrow. We have tested no fluoride, whose gap may be several eV too narrow.", "r²SCAN+U can choose the wrong magnetic order, or give one to a crystal that really has none."], "caution": "Some of these results are doubtful; see the notes after them.", "values": {"sites": {"K": {"Vzz_1e21_V_per_m2": -0.71, "asymmetry": 0.0, "Vzz_axis": "along c", "isotope": "39K", "quadrupole_coupling_size_MHz": 1.04, "highest_NQR_line_MHz": 0.52}, "Cd": {"Vzz_1e21_V_per_m2": 6.96, "asymmetry": 0.0}, "Cr": {"Vzz_1e21_V_per_m2": 0.33, "asymmetry": 0.0, "isotope": "53Cr", "quadrupole_coupling_size_MHz": 1.21, "highest_NQR_line_MHz": 0.607}, "F": {"Vzz_1e21_V_per_m2": 6.96, "asymmetry": 0.87}}}, "structure": {"cell": {"a": 5.608, "c": 10.87}, "sites": [["K", "2b", 0, 0, 0], ["Cd", "2c", "1/3", "2/3", 0.25], ["Cr", "2d", "2/3", "1/3", 0.25], ["F", "12i", 0.0422, 0.3916, 0.651]], "relaxed_in": "r²SCAN+U (U = 1 eV on Cr)", "starting_structure": "a calculated one from the Alexandria database"}, "ground_state": {"method": "r²SCAN+U", "program": "dft", "energy_above_hull_meV_per_atom": 24, "magnetic_order": "ferromagnetic", "kind_of_order_is_decided_in_this_method": false}, "notes_on_the_results": {"notes": ["Where the asymmetry is near 1, Vzz's sign and axis say little.", "The remaining notes are on the crystal's structure and ground state.", "The magnetic order is undecided, since the lowest states are too close to rank with confidence."]}, "run_times": {"this_property": ["r²SCAN+U single point with electric field gradients (18 atoms, 196 k-points, spin-polarised): 20 s on 16 vCPUs (Intel Xeon)."]}}